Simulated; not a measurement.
{"formula": "Ta2Mo2O11", "space_group": "R-3m", "property": "electric field gradients and quadrupole couplings", "method": {"name": "r²SCAN+rVV10", "program": "dft", "known_error": "In our tests on 74 crystals, 83 quadrupole couplings of various elements lay typically 10% from the measured ones, and within 25% four times in five, though small ones can be far off."}, "notes": ["The gradients are for atoms at rest. Vzz is the tensor's principal value of largest size. A coupling is the size of eQVzz/h, for the isotope's tabulated quadrupole moment Q (Stone, IAEA, INDC(NDS)-0833, 2021). A site's number counts its element's sites in the structure's order.", "Spin–orbit coupling is left out, which can move the gradients at and beside Ta. In our tests it moved some heavy elements' by next to nothing, and Bi's in Bi₂Se₃ by over half.", "The remaining notes are on the crystal's structure and ground state.", "In a wide-gap oxide of Ti, V, Nb, Ta, Mo or W, the gap in r²SCAN+rVV10 is typically 0 to 15% below the measured edge of absorption, by our tests.", "With spin–orbit coupling a gap in r²SCAN+rVV10 is usually too narrow, so it needn't be nearer the real one than the gap without."], "values": {"sites": {"Ta": {"Vzz_1e21_V_per_m2": 4.09, "asymmetry": 0.0, "isotope": "181Ta", "quadrupole_coupling_size_MHz": 313, "highest_NQR_line_MHz": 67.1}, "Mo": {"Vzz_1e21_V_per_m2": -1.5, "asymmetry": 0.0, "isotope": "95Mo", "quadrupole_coupling_size_MHz": 0.798, "highest_NQR_line_MHz": 0.239}, "O1": {"Vzz_1e21_V_per_m2": 0.29, "asymmetry": 0.0, "Vzz_axis": "along c (towards a neighbouring Mo)", "isotope": "17O", "quadrupole_coupling_size_MHz": 0.181, "highest_NQR_line_MHz": 0.054}, "O2": {"Vzz_1e21_V_per_m2": 1.88, "asymmetry": 0.22, "Vzz_axis": "at 12° to its shortest bond (to Ta)", "isotope": "17O", "quadrupole_coupling_size_MHz": 1.17, "highest_NQR_line_MHz": 0.346}, "O3": {"Vzz_1e21_V_per_m2": 4.19, "asymmetry": 0.44, "Vzz_axis": "towards a neighbouring Mo", "isotope": "17O", "quadrupole_coupling_size_MHz": 2.59, "highest_NQR_line_MHz": 0.751}}}, "structure": {"cell": {"a": 5.639, "c": 24.921}, "sites": [["Ta", "6c", 0, 0, 0.127], ["Mo", "6c", 0, 0, 0.3842], ["O", "6c", 0, 0, 0.3159], ["O", "9d", 0.5, 0, 0.5], ["O", "18h", 0.1615, 0.8385, 0.0751]], "relaxed_in": "r²SCAN+rVV10", "starting_structure": "a calculated one from the Materials Project"}, "ground_state": {"method": "r²SCAN+rVV10", "program": "dft", "energy_above_hull_meV_per_atom": 16, "magnetic_order": "none"}, "notes_on_the_results": {"notes": ["By Löwdin's projections, O1's p orbital along the axis of Vzz holds 1.51 electrons, and the two across it 1.57 each on average; O2's p orbital along the axis of Vzz holds 1.59 electrons, and the two across it 1.66 each on average; O3's p orbital along the axis of Vzz holds 1.54 electrons, and the two across it 1.66 each on average. These counts move charge from anions to cations, so they compare only between sites with like neighbours, and to about 0.03 electron. In our tests an imbalance of under 0.2 electron followed the gradient poorly."]}, "run_times": {"this_property": ["r²SCAN+rVV10 single point with electric field gradients (15 atoms, 196 k-points): 18 s on 4 vCPUs (AMD EPYC).", "r²SCAN+rVV10 single point (15 atoms, 196 k-points): 21 s on 4 vCPUs (AMD EPYC).", "Together these used 2.6 vCPU-minutes."]}}